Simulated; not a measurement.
{"formula": "LiSr3RuO6", "space_group": "R-3c", "property": "relaxed structure and formation energy", "method": {"name": "r²SCAN", "program": "dft", "known_error": "On oxides and halides in our tests, it missed measured formation enthalpies by 0.07 eV per atom and volumes by 1% on average. Its competing phases and elements may have used any of our builds. Put on one zero, their energies agreed within 0.13 meV per atom in nine of ten, but about one magnetic run in fifty ended in another state."}, "notes": ["A learned potential took the relaxation's first steps, and DFT finished it. No distortion of lower symmetry was looked for, except any that an order of spins or orbitals brings, so the crystal may be unstable against one.", "The hull is built from a list of measured and predicted phases of these elements, in the same method. Most of those were relaxed by a learned potential and then loosely by DFT, which in a few left the potential's cell as it was.", "In our tests the cohesive energies of 22 transition metals missed by 0.4 eV per atom on average, and a compound carries its elements' errors in proportion.", "The formation energy is relative to bcc Li, fcc Sr (ferromagnetic in r²SCAN, unlike the real metal; the moments lower that metal by about 8 meV per Sr atom), hcp Ru and O₂ molecules.", "Our list of phases has no other structure of this formula, so none was compared.", "The calculation leaves out spin–orbit coupling, which is strong on Ru, and can change or remove the moments, and with them the order and any gap.", "r²SCAN can choose the wrong magnetic order, or give one to a crystal that really has none."], "caution": "Some of these results are doubtful; see the notes after them.", "structure": {"cell": {"a": 9.643, "c": 11.088}, "sites": [["Li", "6a", 0, 0, 0.25], ["Sr", "18e", 0.3587, 0, 0.25], ["Ru", "6b", 0, 0, 0], ["O", "36f", 0.0216, 0.1739, 0.395]], "relaxed_in": "r²SCAN", "before_relaxation": {"source": "a calculated one from the Materials Project", "space_group": "R-3c", "cell": {"a": 9.739, "c": 11.223}, "sites": [["Li", "6a", 0, 0, 0.25], ["Sr", "18e", 0.3583, 0, 0.25], ["Ru", "6b", 0, 0, 0], ["O", "36f", 0.0225, 0.1752, 0.3948]]}}, "values": {"formation_energy_eV_per_atom": -2.465, "energy_above_hull_meV_per_atom": 0, "cohesive_energy_eV_per_atom": 5.22, "band_gap_eV": 1.62, "gap_is_direct": true, "least_direct_gap_eV": 1.62, "density_g_per_cm3": 5.21, "volume_Å3_per_atom": 13.53, "magnetic_order": "antiferromagnetic", "kind_of_order_is_decided_in_this_method": true, "net_moment_μB_per_formula_unit": 0.0, "dimensions_of_bonding": 3, "is_polar": false, "nearest_neighbours_Å": {"Ru–O": 1.96, "Li–O": 2.26, "Sr–O": 2.49}, "neighbours": {"Li": "6 O at 2.26 Å [distorted LiO₆ trigonal prism]", "Sr": "8 O at 2.49 to 2.77 Å", "Ru": "6 O at 1.96 Å [RuO₆ octahedron]", "O": "1 Ru at 1.96 Å, 1 Li at 2.26 Å and 4 Sr at 2.49 to 2.77 Å"}, "shortest_distances_of_other_pairs_Å": {"Li–Ru": 2.77, "Sr–Ru": 3.23, "Li–Sr": 3.46, "Sr–Sr": 3.61}, "lowest_mixture_of_other_formulas": [{"formula": "LiSr10Ru4O20", "space_group": "I4/m", "share_of_atoms": 0.53, "formation_energy_eV_per_atom": -2.411, "structure_is_by_analogy": true}, {"formula": "LiSr6Ru2O12", "space_group": "C2/m", "share_of_atoms": 0.318, "formation_energy_eV_per_atom": -2.392, "structure_is_by_analogy": true}, {"formula": "Li2O", "space_group": "Fm-3m", "share_of_atoms": 0.091, "formation_energy_eV_per_atom": -1.982, "structure_is_from": "the Materials Project"}, {"formula": "SrO", "space_group": "Fm-3m", "share_of_atoms": 0.061, "formation_energy_eV_per_atom": -2.976, "structure_is_from": "the Materials Project"}], "energy_above_that_mixture_meV_per_atom": -65}, "notes_on_the_results": {"notes": ["Through its 6 O, Li shares faces with 2 Ru, edges with 9 Sr, and corners with 6 Sr. Through its 8 O, Sr shares faces with 4 Sr and 2 Ru, edges with 3 Li and 4 Sr, and corners with 2 Li, 4 Sr and 2 Ru. Through its 6 O, Ru shares faces with 2 Li and 6 Sr, and corners with 6 Sr.", "The relaxed crystal is itself among the listed phases, one from the Materials Project, and the Materials Project or the COD lists a sample in its space group.", "The band gap is direct, at the zone-boundary point k = (0.5, 0, 0.5). Here k is in the reciprocal axes of the conventional cell.", "Without a U, the gap in r²SCAN of a compound with moments on an open d shell can be several times too narrow."]}, "run_times": {"relaxation_and_ground_state": ["r²SCAN single point, 5 runs: from 10 s (22 atoms, 32 k-points, light settings) to 31 s (44 atoms, 16 k-points, spin-polarised, light settings) on 4 vCPUs (AMD EPYC), summing to 86 s.", "r²SCAN single point, 5 runs (spin-polarised): from 13 s (22 atoms, 128 k-points) to 17 s (44 atoms, 16 k-points, light settings) on 16 vCPUs (AMD EPYC), summing to 74 s.", "r²SCAN relaxation (22 atoms, 32 k-points, spin-polarised, 6 steps): 15 s on 16 vCPUs (AMD EPYC).", "r²SCAN single point with band energies, 3 runs (22 atoms, 128 k-points, spin-polarised): from 19 s (bands at 52 k-points) to 20 s (bands at 38 k-points) on 16 vCPUs (AMD EPYC), summing to 59 s.", "Together these used 45 vCPU-minutes."]}}